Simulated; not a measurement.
{"formula": "Y3Rh4Ga2", "space_group": "C2/m", "property": "orbital make-up of the electronic states", "method": {"name": "r²SCAN, with Löwdin's projections of the states", "program": "our DFT code", "known_error": "In our tests on 61 crystals, our DFT code and VASP agreed within 0.05 eV on a centre and 1 point on a share nine times in ten, but another choice of orbitals often changes a share by 10 to 60% of itself, and typically moves a centre by 0.1 eV, or by 0.3 for an early metal's d and 0.7 for a metal's p."}, "notes": ["Our DFT code projects the states on free atoms' orbitals, made orthogonal by Löwdin's method, and our own script averages over energy, so counts and shares are approximate.", "A shell's centre is the mean energy of the middle 80% of its filled states, over all its element's atoms, and its marks are the means around their 10% and 90% points. Its count includes its share of the bonds, so a formally empty shell has one too.", "Energies are from the Fermi level, and states are counted down to −12 eV, or −17 for Y 4d, Ga 4s and Ga 4p. A shell may have gaps between its marks, so its centre is a mean and needn't be a level. Weight in a distant band can pull a mark far out, and the centre too.", "Densities of states are of both spins, and are converged to about 5%, except beside narrow peaks and in dips. Those at the Fermi level are averaged over about 0.1 eV, so beside a steep edge they take in its tail.", "The rest of the states lies in shells that aren't named, such as most elements' outer s, or in no orbital, as between the atoms. Most metals' empty p shells aren't projected on, so their neighbours' counts and shares take in part of that weight.", "The d shell of Y is wide enough to take in part of the neighbours' states, so its weight in the filled states and at the Fermi level can be too high."], "values": {"filled_shells": {"Y 4d": {"electrons_per_atom": 1.9, "centre_eV": -2.37, "lower_mark_eV": -5.1, "upper_mark_eV": -0.5}, "Rh 4d": {"electrons_per_atom": 8.4, "centre_eV": -2.44, "lower_mark_eV": -4.0, "upper_mark_eV": -1.0}, "Ga 4s": {"electrons_per_atom": 1.2, "centre_eV": -7.08, "lower_mark_eV": -8.0, "upper_mark_eV": -2.7}, "Ga 4p": {"electrons_per_atom": 2.2, "centre_eV": -3.08, "lower_mark_eV": -4.6, "upper_mark_eV": -0.5}}, "states_at_the_fermi_level_per_eV_per_atom": 0.48, "mean_states_per_eV_per_atom_in_ranges_from_the_fermi_level": {"−1.5 to 0 eV": 0.83, "−0.3 to 0 eV": 0.5, "0 to 0.3 eV": 0.49, "0 to 1.5 eV": 0.63}, "shares_at_the_fermi_level_percent": {"Y 4d": 34, "Rh 4d": 31, "Ga 4p": 21, "Ga 4s": 2, "the rest": 12}, "states_at_the_fermi_level_per_eV_per_atom_of_its_element": {"Y 4d": 0.49, "Rh 4d": 0.34, "Ga 4s": 0.038, "Ga 4p": 0.47}}, "structure": {"cell": {"a": 9.921, "b": 4.149, "c": 8.548, "beta": 97.4}, "sites": [["Y", "2a", 0, 0, 0], ["Y", "4i", 0.3789, 0, 0.6189], ["Rh", "4i", 0.0938, 0, 0.6342], ["Rh", "4i", 0.2851, 0, 0.9119], ["Ga", "4i", 0.3168, 0, 0.2182]], "relaxed_in": "r²SCAN", "starting_structure": "a calculated one from the Alexandria database"}, "ground_state": {"method": "r²SCAN", "program": "our DFT code", "energy_above_hull_meV_per_atom": 55, "magnetic_order": "none"}, "notes_on_the_results": {"notes": ["Within 1.5 eV of the Fermi level the density of states, per eV and atom and averaged over about 0.1 eV, is highest (1.46) at the lower end of that range. Within 1.5 eV of the Fermi level it is lowest (0.47) at +0.05 eV."]}, "run_times": {"this_property": ["Our DFT code, r²SCAN single point with density of states (9 atoms, 405 k-points, 2,312-point k-mesh for the density of states): 25 s on 16 vCPUs (AMD EPYC)."]}}